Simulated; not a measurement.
{"formula": "HfMoP", "space_group": "P-62m", "property": "optical response and colour of a metal", "method": {"name": "r²SCAN", "program": "dft", "known_error": "In our tests on 21 metals, its reflectance near 633 nm missed the measured one by 4 percentage points in the median, but by 19 to 28 in copper, TiN and AuAl₂, and in an earlier test by 38 in VN."}, "notes": ["The spectrum is that of independent particles, without local fields or spin–orbit coupling. The free electrons' damping isn't calculated, but taken as 0.1 eV. The transitions between bands are smeared by 0.1 eV, and their lifetimes, which would smooth peaks and dips, are left out.", "A reflectance is a flat surface's at normal incidence, and the colour is that of its mirror reflection in daylight. They and ε are means over polarisations. The film is free-standing and has that mean ε, and the sunlight is AM1.5G. The sphere is far smaller than the wavelength, and a value for a range is a mean over photon energy. The dip is the lowest clear local minimum from 390 to 750 nm, and its place is only rough.", "The lowest plasmon is taken as the first energy at which ε₁ rises through zero with an ε₂ under 2, or under 5 if that zero is sharp. The strongest peak of energy loss can lie far higher. Over 8 eV ε₁ often grazes zero, so the plasmon can be many eV wide, and another zero could have counted. Its energy hasn't been tested against measurement."], "structure": {"cell": {"a": 6.903, "c": 3.405}, "sites": [["Hf", "3f", 0.4027, 0, 0], ["Mo", "3g", 0.7471, 0, 0.5], ["P", "1a", 0, 0, 0], ["P", "2d", "1/3", "2/3", 0.5]], "relaxed_in": "r²SCAN", "starting_structure": "a calculated one from the Materials Project"}, "values": {"unscreened_plasma_energy_of_free_electrons_eV": 2.58, "least_unscreened_plasma_energy_over_polarisations_eV": 2.13, "polarisation_of_plasmon_and_onset": "along c", "lowest_plasmon_eV": 21.85, "interband_onset_eV": null, "reflectance_percent": {"450 nm": 52, "550 nm": 52, "633 nm": 49, "650 nm": 49}, "permittivity_at_633_nm": {"ε1": 22, "ε2": 19}, "dip_in_reflectance": {"wavelength_nm": 420, "reflectance_percent": 48}, "interband_ε2": {"0.5 eV": 31, "0.75 eV": 27, "1 eV": 20, "1.25 eV": 15, "1.5 eV": 14, "2 eV": 20, "3 eV": 21, "5 eV": 11}, "colour_CIELAB": {"L*": 77, "a*": -2, "b*": 0, "C*": 2}, "sunlight_absorbed_by_an_opaque_piece_percent": 50, "daylight_through_a_10_nm_film_percent": 16, "width_of_hyperbolic_range_eV": 0.0, "absorption_of_a_small_sphere_in_water_um2_per_um3": {"400 to 700 nm": 7.2, "700 to 1350 nm": 4.0}, "mean_interband_ε2_from_800_to_2500_nm": 20}, "ground_state": {"method": "r²SCAN", "program": "dft", "energy_above_hull_meV_per_atom": 0, "magnetic_order": "none"}, "notes_on_the_results": {"notes": ["The free electrons' plasma energy is 2.58 eV (2.1 across c and 3.3 along c). The plasmon is given for light polarised along c, where the crystal conducts best. That polarisation's ε₁ first rises through zero at 0.76 eV, but with an ε₂ of 21 that is too damped to count as a plasmon. The lowest zero that is sharp, or has little loss, is the plasmon at 21.85 eV.", "Up to 8 eV, the mean ε₂ of the transitions between bands has local peaks of 30 at 2.5 eV, 27 at 3.6 eV and 10 at 6.4 eV. For light polarised along c, the ε₂ of the transitions between bands is already over 1 at 0.3 eV, the lowest energy that is looked at, so no onset is given. A clear window, in which it stays under 1 just above the plasmon, is looked for only where the plasmon lies under 5 eV.", "The absorption of a small sphere of it in water has no strong, clear peak between 0.5 and 5 eV, but rises to 48 μm² per μm³ by 5 eV. The sphere's plasmon needs ε₁ near −3.5 and a small ε₂.", "From 6.04 eV to 6.37 eV, ε₁ is negative for one polarisation and positive for another, and that is the widest of several such stretches. But to count as hyperbolic it has to be larger in size than ε₂ in both, and no such range is 0.05 eV wide. Within that stretch it comes nearest at 6.14 eV, where ε is 1.5 + 10i across c and −1.4 + 9.4i along c."]}, "run_times": {"this_property": ["r²SCAN single point with independent-particle optics (9 atoms, 637 k-points, 73 empty bands): 17 min on 4 vCPUs (AMD EPYC)."]}}